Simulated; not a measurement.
{"formula": "SrMoF6", "space_group": "R-3", "property": "electronic permittivity and Born charges", "method": {"name": "HSE06 perturbation theory, with the ions held, on the structure from r²SCAN+U (U = 2.7 eV on Mo), in its magnetic order", "program": "dft", "known_error": "In our tests of HSE06 on 15 magnetic insulators, beside four in which it gave no value or didn't finish, the electronic permittivity was typically 6% from the measured one, and no crystal's mean error was much over 10%, except in two compounds of Eu, whose values were 20 and 51% too high, but no tested crystal had a moment on a 4d or 5d metal."}, "notes": ["The indices and the reflectance, at normal incidence, hold well below the gap and above the vibrations, and the polarisability is by Clausius and Mossotti's relation. A single permittivity is a mean over directions, and the single index and the reflectance follow from the mean electronic permittivity. The principal indices are listed lowest first, and the birefringence is their spread.", "Tensors have x along a and y in the plane of a and b, and a Born tensor is that of the atom at its site's listed position, with a row for each direction of the field.", "The structure's stability wasn't tested in HSE06.", "The remaining notes are on the crystal's structure and ground state.", "The gap in r²SCAN+U may be too narrow, but a U on Mo or W can also open a gap in a crystal that is really a metal.", "r²SCAN+U can choose the wrong magnetic order, or give one to a crystal that really has none."], "caution": "The crystal's structure or ground state is in some doubt; see the notes after the results.", "values": {"electronic_permittivity": 2.09, "refractive_index": 1.45, "principal_refractive_indices": [1.438, 1.438, 1.46], "birefringence": 0.022, "reflectance_below_the_gap": 0.033, "electronic_polarisability_Å3_per_formula_unit": 8.8, "electronic_permittivity_tensor": [[2.07, 0, 0], [0, 2.07, 0], [0, 0, 2.13]], "born_charges_e": [{"site": "Sr", "mean": 2.62, "tensor": [[2.51, -0.26, 0], [0.26, 2.51, 0], [0, 0, 2.83]]}, {"site": "Mo", "mean": 4.19, "tensor": [[4.1, 0.23, 0], [-0.23, 4.1, 0], [0, 0, 4.37]]}, {"site": "F", "mean": -1.13, "tensor": [[-1.08, -0.48, 0.55], [-0.49, -1.13, 0.56], [0.55, 0.53, -1.2]]}]}, "structure": {"cell": {"a": 5.499, "c": 15.843}, "sites": [["Sr", "3a", 0, 0, 0], ["Mo", "3b", 0, 0, 0.5], ["F", "18f", 0.043, 0.3871, 0.2415]], "relaxed_in": "r²SCAN+U (U = 2.7 eV on Mo)", "starting_structure": "a guess, made by putting other elements into another crystal's structure, and relaxing or resizing it with learned potentials"}, "ground_state": {"method": "r²SCAN+U", "program": "dft", "energy_above_hull_meV_per_atom": 14, "magnetic_order": "ferromagnetic", "kind_of_order_is_decided_in_this_method": false}, "notes_on_the_results": {"notes": ["The remaining notes are on the crystal's structure and ground state.", "The crystal lies 14 meV per atom above another structure of this formula, one built by analogy with a form of SrCrF₆, in space group P-1.", "The magnetic order is undecided, since the lowest states are too close to rank with confidence.", "The gap depends on the order: in r²SCAN+U and on the same k-points, another state, with opposed spins and no net moment, has a gap that is 0.08 eV wider."]}, "run_times": {"this_property": ["HSE06 single point (8 atoms, 50 k-points, spin-polarised): 38 s on 16 vCPUs (Intel Xeon).", "HSE06 DFPT permittivity and Born charges with their ground state (8 atoms, 50 k-points, further k-points of its own for the field's response, spin-polarised): 2.1 min on 16 vCPUs (Intel Xeon).", "Together these used 44 vCPU-minutes."]}}